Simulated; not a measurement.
{"formula": "Rb3PaNp2S6", "space_group": "C2/m", "property": "magnetic ground state among collinear orders", "method": {"name": "r²SCAN+rVV10", "program": "dft", "known_error": "On compounds of Ce, Yb and the actinides in our tests, it told rightly whether a magnet has a net moment or is an antiferromagnet in 29 of 41, and gave moments to 30 of 43 that have no magnetic order."}, "notes": ["The moments are spins alone, and a site's is that within a sphere whose radius is about 0.4 of its atom's shortest bond.", "The values with spin–orbit coupling rest on a further run, with no atom moved and the spins started along c. All the others leave it out. A small change in an actinide's spin doesn't show that the coupling matters little.", "Few compounds of Pa have been made, so a missing competing phase is likelier than usual.", "A partly filled 5f shell has several states in r²SCAN, and a calculation can end in one that is up to 0.1 eV per atom above the lowest, with another gap and another ranking of the magnetic orders.", "The moments on protactinium and neptunium are the spins alone, without the orbital moment, which opposes the spin and is usually as large or larger. The real moments on protactinium and neptunium, and their order, may be quite different, or they may vanish.", "r²SCAN puts the filled 5f levels of protactinium and neptunium too high and the empty ones too low, which can close a gap.", "r²SCAN+rVV10 can give a metal moments that are too large, or that the real one lacks, and can choose the wrong order."], "caution": "Some of these results are doubtful; see the notes after them.", "structure": {"cell": {"a": 7.131, "b": 12.353, "c": 8.008, "beta": 107.14}, "sites": [["Rb", "2a", 0, 0, 0], ["Rb", "4g", 0, 0.3316, 0], ["Pa", "2d", 0, 0.5, 0.5], ["Np", "4h", 0, 0.1674, 0.5], ["S", "4i", 0.241, 0, 0.6994], ["S", "8j", 0.2307, 0.3367, 0.6992]], "relaxed_in": "r²SCAN+rVV10", "starting_structure": "a calculated one from the Alexandria database"}, "values": {"magnetic_order": "antiferromagnetic", "kind_of_order_is_decided_in_this_method": false, "net_moment_μB_per_formula_unit": 0.0, "site_moments_μB": {"Pa": [1.1, -1.1], "Np": [3.73, -3.73]}, "with_spin_orbit": {"sizes_of_spin_moments_μB": {"Pa": 1.0, "Np": 3.56}}, "without_it_on_the_same_k_points": {"sizes_of_spin_moments_μB": {"Pa": 1.1, "Np": 3.73}}, "list_of_orders": [{"order": "the ground state's order (spins opposed in none of the Np–Np pairs at 4.04 Å, none of the Np–Pa pairs at 4.09 Å, none of the Np–Np pairs at 4.15 Å, none of the Np–Pa pairs at 4.16 Å and all at 7.99 Å)", "energy_meV_per_magnetic_atom": -1.6}, {"order": "parallel spins", "energy_meV_per_magnetic_atom": 0}, {"order": "spins opposed in all of the Np–Np pairs at 4.04 Å, half of the Np–Pa pairs at 4.09 Å, half of the Np–Np pairs at 4.15 Å, all of the Np–Pa pairs at 4.16 Å and half at 7.99 Å", "energy_meV_per_magnetic_atom": 21}]}, "ground_state": {"method": "r²SCAN+rVV10", "program": "dft", "energy_above_hull_meV_per_atom": 18}, "notes_on_the_results": {"notes": ["By their coarse meshes of k-points, the list's energies can be several meV off.", "The magnetic order is undecided, since the lowest states are too close to rank with confidence. One of them has a net moment of 10.0 μB per formula unit, and the values are for another. Spins are parallel out to 7.13 Å, and opposed in all of the Pa–Pa pairs at 8.01 Å and in all of the Np–Np pairs at 8.01 Å. The spins form alternating (001) layers, 7.7 Å apart.", "This is the lowest state found from 18 collinear starts. The list's distances and energies, per Pa or Np atom, are from rougher runs with fewer k-points, on the structure relaxed from parallel spins. With the two compared states relaxed and with the full k-points, this state lies 2.1 meV per Pa or Np atom below parallel spins. The list leaves out further states, from +28 up."]}}